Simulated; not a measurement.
{"material": "amorphous Al₀.₉La₀.₁O₁.₅ on Ge₇Sn", "family": "amorphous insulators on silicon, germanium and other cubic channels", "design": {"channel": "Ge7Sn", "host": "Al", "guest": "La", "share": 0.1, "nitrogen": 0}, "what": "one cell of amorphous Al₀.₉La₀.₁O₁.₅", "formula": "Al43La5O72", "method": "Quenched from the melt with the learned potential PET-MAD, which also gave the vibrations, and relaxed with its cell in r²SCAN (our DFT code). The gap with vibrations is from one snapshot, so its difference from the gap at rest is noisy. A gap is at Γ. It passes over one filled level for every 20 anions, and up to as many empty ones that are spread over fewer than ten atoms. Our DFT code is version 0.2.0, and VASP is version 6.6.1, in our patched build r10. PET-MAD gives forces in two ways, as the gradient of its energy and by a quicker direct prediction, which needn't agree with it. This cell was quenched with the gradient, and the glasses in the method's own check against measurements with the direct forces. The optical permittivity is from r²SCAN in VASP.", "check_against_measurements": {"summary": "This method failed its check, against internal photoemission from one group on 12 channels and photoemission from seven groups on silicon. Between channels, a change in the insulator's conduction edge over the channel's valence edge was 0.68 eV off (root mean square), where 0.5 was allowed and predicting no change gives 0.70. A change of insulator was 0.69 eV off for electrons, against 0.64, and 0.87 for holes, against 0.92. Without silica, both were about twice as far off as predicting no change. Against internal photoemission, the conduction edges of insulators other than silica lay 0.5 eV too low on silicon, on average, and 0.5 eV too high on germanium. Barriers for holes were 0.7 eV too high on average, and Al₂O₃'s and HfO₂'s on silicon 0.9 to 2.3 eV too high. Nine of the alloy channels weren't compared, SiGe among them. The channel's gap, which the barrier for electrons subtracts, is unchecked, as are the density, the permittivity and the bonds.", "properties": {}}, "caveats": ["By our own rule, a cell is partly crystallised if its cations' strongest Bragg peak is over half a perfect crystal's. Glassy ones have 0.15 to 0.4 of it, and some lie between.", "The hybrid's gaps of these glasses can miss those of real films by about 2 eV either way. Silica's is 9.9 eV against a measured 8.9 (Afanas'ev and Stesmans, 2000)."], "quench_ps": 13.8, "partly_crystallised": false, "density_g_cm3": 3.338, "optical_permittivity_zz": 2.777, "gap_ev": {"r2scan": 4.098, "hse06": 5.166, "dielectric_dependent_pbe0": 6.986, "dielectric_dependent_pbe0_with_vibrations": 6.565}, "cations": {"Al": {"anions_around": 4.302, "median_bond_angstrom": 1.787}, "La": {"anions_around": 7.2, "median_bond_angstrom": 2.495}}, "largest_force_left_ev_angstrom": 0.05, "structure_from_learned_potential": {"lattice_angstrom": [[11.442, 0.0, 0.0], [0.0, 11.442, 0.0], [0.0, 0.0, 11.442]], "sites_fractional": [["O", 0.4842, 0.7211, 0.8708], ["O", 0.2951, 0.9069, 0.0749], ["O", 0.3461, 0.3804, 0.3371], ["O", 0.6558, 0.1677, 0.0187], ["Al", 0.771, 0.189, 0.6619], ["O", 0.3412, 0.6566, 0.1394], ["Al", 0.5614, 0.4354, 0.6484], ["O", 0.6947, 0.0614, 0.6084], ["Al", 0.9662, 0.5759, 0.0788], ["O", 0.1925, 0.4645, 0.7526], ["O", 0.5903, 0.5747, 0.7158], ["O", 0.8599, 0.6687, 0.671], ["Al", 0.5666, 0.0603, 0.5278], ["O", 0.5713, 0.9691, 0.4088], ["Al", 0.7121, 0.6754, 0.7077], ["O", 0.704, 0.3277, 0.6105], ["Al", 0.9538, 0.5463, 0.6596], ["Al", 0.369, 0.8198, 0.9422], ["Al", 0.6427, 0.0897, 0.885], ["Al", 0.0804, 0.3789, 0.4589], ["Al", 0.4343, 0.9297, 0.1433], ["O", 0.0704, 0.652, 0.6596], ["Al", 0.8101, 0.2004, 0.3144], ["Al", 0.7987, 0.4176, 0.5133], ["O", 0.7142, 0.7141, 0.8589], ["Al", 0.3197, 0.7327, 0.2743], ["Al", 0.6172, 0.8118, 0.9382], ["O", 0.0905, 0.8849, 0.7631], ["Al", 0.3117, 0.4151, 0.8225], ["O", 0.6422, 0.9429, 0.8364], ["O", 0.7642, 0.1458, 0.8071], ["Al", 0.5766, 0.8277, 0.3408], ["O", 0.7179, 0.444, 0.1324], ["O", 0.8728, 0.9059, 0.7159], ["O", 0.2779, 0.0416, 0.4302], ["O", 0.4643, 0.999, 0.6285], ["Al", 0.9696, 0.7791, 0.7254], ["Al", 0.2506, 0.5983, 0.0278], ["O", 0.2985, 0.2889, 0.9095], ["O", 0.2425, 0.7313, 0.9215], ["O", 0.6562, 0.8043, 0.6442], ["O", 0.9615, 0.7399, 0.8769], ["Al", 0.8308, 0.7121, 0.9607], ["Al", 0.0931, 0.7649, 0.953], ["O", 0.2048, 0.8071, 0.3366], ["O", 0.8792, 0.7065, 0.1156], ["O", 0.4386, 0.8311, 0.2645], ["O", 0.1534, 0.2535, 0.1128], ["O", 0.2289, 0.4723, 0.1307], ["O", 0.191, 0.4717, 0.5107], ["O", 0.8471, 0.2531, 0.176], ["Al", 0.2249, 0.9265, 0.7148], ["Al", 0.9678, 0.3801, 0.8878], ["O", 0.4678, 0.178, 0.5009], ["O", 0.2574, 0.8619, 0.5819], ["O", 0.8873, 0.0734, 0.0102], ["O", 0.6391, 0.6847, 0.0992], ["O", 0.9212, 0.4441, 0.761], ["O", 0.769, 0.8564, 0.0184], ["La", 0.5396, 0.3371, 0.3562], ["Al", 0.7473, 0.7842, 0.1764], ["Al", 0.897, 0.9327, 0.0711], ["La", 0.9819, 0.0646, 0.8219], ["O", 0.8281, 0.3275, 0.9501], ["Al", 0.7474, 0.4544, 0.979], ["O", 0.3461, 0.598, 0.3485], ["Al", 0.8063, 0.2004, 0.0343], ["O", 0.4801, 0.4395, 0.5201], ["O", 0.7145, 0.742, 0.3266], ["O", 0.336, 0.6066, 0.5991], ["O", 0.9173, 0.1148, 0.3715], ["O", 0.537, 0.7236, 0.4537], ["O", 0.4998, 0.1378, 0.8472], ["O", 0.3473, 0.9115, 0.8132], ["La", 0.45, 0.7673, 0.6286], ["O", 0.9558, 0.4868, 0.2047], ["Al", 0.6014, 0.5482, 0.16], ["Al", 0.3468, 0.5015, 0.2231], ["Al", 0.342, 0.5039, 0.4709], ["Al", 0.8339, 0.4038, 0.2233], ["O", 0.4991, 0.8847, 0.0108], ["O", 0.1123, 0.03, 0.217], ["O", 0.0938, 0.3545, 0.3081], ["Al", 0.9923, 0.9885, 0.3054], ["Al", 0.3486, 0.0894, 0.5524], ["O", 0.603, 0.4745, 0.9382], ["Al", 0.0955, 0.3951, 0.1544], ["O", 0.1688, 0.0734, 0.953], ["Al", 0.0031, 0.1201, 0.503], ["O", 0.6654, 0.1625, 0.3177], ["O", 0.4611, 0.4048, 0.7675], ["O", 0.9508, 0.448, 0.5287], ["Al", 0.1955, 0.5635, 0.6406], ["Al", 0.5911, 0.041, 0.2684], ["O", 0.7971, 0.3502, 0.37], ["Al", 0.1682, 0.2254, 0.963], ["O", 0.4787, 0.4475, 0.1537], ["O", 0.9158, 0.1575, 0.6217], ["La", 0.4852, 0.3054, 0.99], ["O", 0.0435, 0.8939, 0.0253], ["O", 0.3611, 0.5222, 0.9272], ["La", 0.2266, 0.198, 0.297], ["O", 0.6124, 0.5279, 0.313], ["Al", 0.199, 0.9082, 0.4453], ["O", 0.4596, 0.0746, 0.1962], ["O", 0.8842, 0.9218, 0.2224], ["O", 0.8537, 0.5575, 0.9646], ["Al", 0.6542, 0.6303, 0.4158], ["O", 0.0486, 0.251, 0.869], ["Al", 0.7237, 0.9289, 0.7012], ["Al", 0.5028, 0.5633, 0.8574], ["O", 0.1001, 0.6487, 0.0532], ["O", 0.1096, 0.2276, 0.4892], ["O", 0.6402, 0.9097, 0.2093], ["Al", 0.4098, 0.0466, 0.7704], ["O", 0.0536, 0.9741, 0.454], ["O", 0.2727, 0.0819, 0.6909], ["O", 0.0367, 0.4374, 0.0123], ["O", 0.719, 0.5459, 0.5252], ["Al", 0.1612, 0.9836, 0.0768]]}, "structure_after_r2scan": {"lattice_angstrom": [[11.441, 0.237, 0.221], [0.237, 11.379, -0.127], [0.221, -0.127, 11.499]], "sites_fractional": [["O", 0.484, 0.7216, 0.871], ["O", 0.2991, 0.9113, 0.0793], ["O", 0.3472, 0.3802, 0.3383], ["O", 0.6511, 0.1747, 0.0179], ["Al", 0.7666, 0.1901, 0.6584], ["O", 0.3366, 0.655, 0.1438], ["Al", 0.5619, 0.4338, 0.6457], ["O", 0.6954, 0.0609, 0.6045], ["Al", 0.9653, 0.5706, 0.0779], ["O", 0.1958, 0.4708, 0.7589], ["O", 0.5914, 0.5723, 0.7155], ["O", 0.8616, 0.6663, 0.6733], ["Al", 0.5653, 0.0606, 0.5316], ["O", 0.5711, 0.9709, 0.4094], ["Al", 0.7122, 0.6707, 0.7034], ["O", 0.7031, 0.3319, 0.6057], ["Al", 0.9575, 0.5429, 0.6584], ["Al", 0.3689, 0.8249, 0.9454], ["Al", 0.6399, 0.0924, 0.8847], ["Al", 0.0866, 0.3802, 0.4572], ["Al", 0.4384, 0.9304, 0.1469], ["O", 0.0701, 0.6516, 0.6588], ["Al", 0.8119, 0.1979, 0.3098], ["Al", 0.8001, 0.4208, 0.5085], ["O", 0.7151, 0.7094, 0.8572], ["Al", 0.3181, 0.734, 0.2778], ["Al", 0.6192, 0.8183, 0.9294], ["O", 0.0894, 0.8839, 0.7676], ["Al", 0.3146, 0.4153, 0.8221], ["O", 0.648, 0.9444, 0.8339], ["O", 0.7549, 0.1508, 0.8022], ["Al", 0.5689, 0.8284, 0.3422], ["O", 0.72, 0.4412, 0.1285], ["O", 0.8749, 0.9049, 0.7083], ["O", 0.2809, 0.0398, 0.4361], ["O", 0.4639, 0.0017, 0.6329], ["Al", 0.971, 0.777, 0.7244], ["Al", 0.251, 0.5998, 0.0315], ["O", 0.2991, 0.2872, 0.9026], ["O", 0.2449, 0.7357, 0.9294], ["O", 0.6566, 0.8023, 0.6443], ["O", 0.9617, 0.7409, 0.876], ["Al", 0.8309, 0.7083, 0.9566], ["Al", 0.0913, 0.7632, 0.9514], ["O", 0.2, 0.8094, 0.3421], ["O", 0.8742, 0.7048, 0.1135], ["O", 0.4339, 0.8315, 0.2667], ["O", 0.1678, 0.2478, 0.1083], ["O", 0.2302, 0.472, 0.1322], ["O", 0.1933, 0.4702, 0.5148], ["O", 0.8477, 0.25, 0.1719], ["Al", 0.2234, 0.9311, 0.7229], ["Al", 0.9731, 0.3788, 0.887], ["O", 0.4643, 0.1792, 0.5052], ["O", 0.2584, 0.8666, 0.5871], ["O", 0.8766, 0.0675, 0.0023], ["O", 0.6331, 0.677, 0.1023], ["O", 0.9323, 0.441, 0.7596], ["O", 0.7642, 0.8532, 0.0192], ["La", 0.5408, 0.3354, 0.3546], ["Al", 0.7333, 0.7751, 0.1691], ["Al", 0.8914, 0.9314, 0.0735], ["La", 0.9751, 0.0679, 0.8166], ["O", 0.8334, 0.3234, 0.9462], ["Al", 0.7484, 0.4532, 0.9757], ["O", 0.3452, 0.5992, 0.3509], ["Al", 0.8017, 0.202, 0.0326], ["O", 0.483, 0.4414, 0.5191], ["O", 0.7085, 0.7422, 0.3216], ["O", 0.3351, 0.6081, 0.5996], ["O", 0.9234, 0.1259, 0.3741], ["O", 0.5323, 0.7272, 0.4552], ["O", 0.4946, 0.1353, 0.8534], ["O", 0.3474, 0.9126, 0.8149], ["La", 0.4486, 0.7661, 0.6366], ["O", 0.9534, 0.4846, 0.2047], ["Al", 0.6001, 0.5443, 0.1648], ["Al", 0.343, 0.5012, 0.226], ["Al", 0.3431, 0.5043, 0.4708], ["Al", 0.8328, 0.4027, 0.2211], ["O", 0.5002, 0.8887, 0.0084], ["O", 0.115, 0.0331, 0.2169], ["O", 0.1015, 0.3552, 0.3067], ["Al", 0.9959, 0.9928, 0.3065], ["Al", 0.3459, 0.0917, 0.5575], ["O", 0.6045, 0.4713, 0.936], ["Al", 0.1015, 0.3902, 0.1538], ["O", 0.17, 0.0655, 0.9475], ["Al", 0.0058, 0.1276, 0.5023], ["O", 0.6687, 0.159, 0.3142], ["O", 0.4638, 0.4038, 0.7648], ["O", 0.951, 0.4475, 0.5255], ["Al", 0.198, 0.5631, 0.6445], ["Al", 0.5885, 0.0418, 0.2714], ["O", 0.7951, 0.3502, 0.3671], ["Al", 0.1721, 0.2191, 0.9566], ["O", 0.4809, 0.4459, 0.1588], ["O", 0.9146, 0.1614, 0.6227], ["La", 0.4785, 0.3098, 0.9923], ["O", 0.0428, 0.892, 0.0315], ["O", 0.3631, 0.5203, 0.9297], ["La", 0.235, 0.1891, 0.2941], ["O", 0.617, 0.5254, 0.3152], ["Al", 0.1998, 0.9106, 0.4527], ["O", 0.4545, 0.0781, 0.2059], ["O", 0.8841, 0.9421, 0.2241], ["O", 0.8571, 0.5522, 0.9634], ["Al", 0.6544, 0.6325, 0.4146], ["O", 0.0547, 0.2459, 0.8646], ["Al", 0.7259, 0.9272, 0.694], ["Al", 0.5051, 0.5627, 0.8585], ["O", 0.0962, 0.6428, 0.0456], ["O", 0.1141, 0.2294, 0.4889], ["O", 0.6285, 0.9072, 0.2045], ["Al", 0.4037, 0.0504, 0.7756], ["O", 0.0543, 0.9791, 0.4549], ["O", 0.268, 0.0856, 0.6977], ["O", 0.0403, 0.428, 0.0137], ["O", 0.723, 0.5548, 0.5238], ["Al", 0.1593, 0.9829, 0.0744]]}, "run_times": ["r²SCAN and HSE06 on the channel's crystal in our DFT code (8 atoms): 55 s on 16 vCPUs (Intel Xeon).", "melt and quench of the insulator on the channel with PET-MAD, 10 runs (254 atoms): 532 to 3,785 s each on 16 vCPUs (AMD EPYC, Intel Xeon).", "r²SCAN relaxation of the stack in our DFT code, 10 runs (254 atoms): 186 to 644 s each on 16 vCPUs (AMD EPYC, Intel Xeon).", "melt, quench and vibrations of the glass with PET-MAD, on its energy's gradient, 6 runs (120 atoms): 4,517 to 4,738 s each on 4 vCPUs (AMD EPYC).", "r²SCAN relaxation of the glass in our DFT code, 6 runs (120 atoms): 116 to 325 s each on 16 vCPUs (AMD EPYC, Intel Xeon).", "levels of the glass in our DFT code, once with HSE06 and twice with dielectric-dependent PBE0, 6 runs (120 atoms): 191 to 395 s each on 16 vCPUs (AMD EPYC, Intel Xeon)."]}